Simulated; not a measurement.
{"formula": "Cu3VO4", "space_group": "I-42m", "property": "elastic stiffness", "method": {"name": "r²SCAN, from the stresses under small strains with the atoms relaxed, at 0 K", "program": "dft", "known_error": "In our tests of r²SCAN on semiconductors and insulators without moments, the bulk modulus was typically 6% from the measured one (167 crystals), and the shear modulus 4%, mostly too high (57)."}, "notes": ["The remaining notes are on the crystal's structure and ground state.", "A real form can lie above another if it is made at high pressure or temperature. DFT can also misrank two forms, as r²SCAN puts rutile above anatase, and hcp Co above bcc.", "r²SCAN binds monovalent Cu in oxides too weakly against divalent Cu and the metal, by about 0.1 eV for each Cu atom in our test against measurement. So it makes Cu₂O unstable against CuO and Cu, though the real one is stable.", "r²SCAN puts Cu's and Ag's filled d levels too high, so such a compound's gap is typically 0.8 to 1.5 eV too narrow, and can close."], "caution": "Some of these results are doubtful; see the notes after them.", "structure": {"cell": {"a": 4.534, "c": 8.929}, "sites": [["Cu", "2a", 0, 0, 0], ["Cu", "4d", 0, 0.5, 0.25], ["V", "2b", 0, 0, 0.5], ["O", "8i", 0.2242, 0.2242, 0.3866]], "relaxed_in": "r²SCAN", "starting_structure": "a calculated one from the Materials Project"}, "values": {"bulk_modulus_GPa": null, "shear_modulus_GPa": null, "young_modulus_GPa": null, "poisson_ratio": null, "elastically_stable": null, "elastic_constants_GPa": null, "density_g_per_cm3": 5.53}, "ground_state": {"method": "r²SCAN", "program": "dft", "energy_above_hull_meV_per_atom": 53, "magnetic_order": "none"}, "notes_on_the_results": {"notes": ["A strain of about 1% moves atoms by up to 0.44 Å, too far for the stresses to be taken as linear in it, so there are no reliable elastic constants. The crystal is very soft along that motion, or unstable. Atoms of the site Cu1, counting that element's sites in the structure's order, move furthest, one of them roughly along c, under the strain ε₃ = +1%, ε₆ = −1.5% (x along a and y in the plane of a and b).", "A linear fit to the stresses all the same gives, in GPa, C₁₁ = 121, C₁₂ = 101, C₁₃ = 89.2, C₃₃ = 123, C₄₄ = −68.5, C₆₆ = −64.4 (atoms relaxed under strains of about 1%, x along a and y in the plane of a and b). By those the crystal would be mechanically unstable. These numbers may be far off, and don't count as results.", "The remaining notes are on the crystal's structure and ground state.", "Another structure of this formula, one built by analogy with a form of Ag₃VO₄, in space group C2/c, lies 24 meV per atom below the crystal."]}, "run_times": {"this_property": ["r²SCAN relaxation in a fixed cell for the elastic constants, 4 runs (8 atoms, 15×15×15 k-mesh): from 3.5 min (12 steps) to 9.6 min (13 steps) on 16 vCPUs (AMD EPYC), summing to 26 min."]}}